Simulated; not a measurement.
{"title": "On fluorinated rutile SnO₂(110), with 9.3 F per nm², one Sn atom takes 2 THF", "sort": "ligand addition", "process": "A model of a step in thermal atomic layer etching. Materials and reagents are varied systematically, so this pair needn't be a known or workable etch.", "surface": "fluorinated rutile SnO₂(110), with 9.3 F per nm². The reacting atom is one of the top Sn atoms, chosen for its bonds to F. It starts with 5 O and 1 F as neighbours, of which 1 F is terminal.", "notation": "Each energy is that of its equation's right side less the left, so it's negative where energy is released. What isn't in square brackets is a gas. THF is tetrahydrofuran.", "series": [{"series": "On fluorides and fluorinated surfaces, a metal atom takes 2 THF", "what_changes": "the surface", "here": "fluorinated rutile SnO₂(110), with 9.3 F per nm²"}, {"series": "On fluorinated rutile SnO₂(110), with 9.3 F per nm², one Sn atom takes 2 of a neutral base", "what_changes": "the ligand", "here": "THF"}, {"series": "On fluorinated rutile SnO₂(110), with 9.3 F per nm², one Sn atom takes one THF after another", "what_changes": "their number", "here": 2}], "method": {"slab": "The slab was cut from the bulk crystal, with 4 trilayers, of which the lowest 2 are held. Some of the top layer's O were each exchanged for two F, at places that were sought with the learned potential PET-MAD and ranked in r²SCAN+rVV10. Its back has the same ending, which is held too. For this record DFT relaxed all but the 78 held atoms of the slab's 156 (Sn₄₈O₈₄F₂₄), in a periodic cell of 11.71 by 11.71 Å at 70° (1.29 nm²) that is 35 Å high.", "dft": "Plane-wave PAW DFT in our DFT code, with a cutoff of 570 eV (around which the plane waves fade out), the Γ point alone, Gaussian smearing of 0.02 eV and a dipole correction. Each gas is one molecule in a box, at the same cutoff. Structures were converged on r²SCAN+rVV10's own forces, to 0.03 eV/Å unless a doubt says otherwise, by our optimiser, in which a learned potential only chooses the next point. Each energy is then a single point with a search for lower electronic states, magnetic ones included. The values in HSE06-D3(BJ), rev-vdW-DF2, RPBE and ωB97M-V are such single points on r²SCAN+rVV10's structures, and not those methods' own minima or saddles. RPBE has no dispersion term, so can put a state that dispersion binds, as it does a large adsorbed molecule, far too high.", "search": "Each changed surface was searched with the potential PET-MAD-S 1.6, learned from r²SCAN without spin, with D3(BJ) added, in 288 to 768 relaxations from random starts, short hot dynamics, ligands placed anew and hops of anions. Only forms in which every ligand is whole and bonded to the reacting atom, and no other metal atom has moved by over 1.6 Å, were counted. Those counts include a deeper search, from new starts and with more moves of anions, for the surface without its Sn atom and 4 F. The vacancy was also searched without the limit on moves, which gained 0.1 eV at most. More starts were then made from these states' forms and their relatives' (with other ligands, or more or fewer, on this slab or a like one), and most were first relaxed and ranked with a second learned potential. Such a start led DFT to the given form of [the surface with 1 THF on its Sn atom]. This record's counts and times leave out that ranking, and the starts that weren't kept. Molecules' shapes and spins were searched with the learned potential OrbMol-v2. DFT relaxed the lowest one or few of each, and its own lowest is given. A lower form may exist."}, "known_errors": ["This sort of step hasn't been checked against measurements on surfaces.", "A search with twice the effort and another seed led DFT to a form of one of the changed surfaces over 0.1 eV lower in 11 of 46 repeated cases (by up to 1.33 eV). Those repeats were made without any deeper search. On halides, slabs with 1.5 to 2.1 times the atoms changed 12 cases' energies by 0.076 eV on average (2.1% of their mean size), and by at most 0.22. VASP, on the same structures and where it found the same total moments, changed 26 cases' energies by 0.035 eV on average (1.3% of their mean size), and by at most 0.18. A finer k-mesh changed 24 cases' energies by 0.007 eV on average (0.2% of their mean size), and by at most 0.08.", "With two or more ligands on the atom, one search alone can miss a far lower form. ", "Molecules and crystals passed our check of the changes between like cases, against measured or tabulated enthalpies, which include the vibrations that these energies lack. r²SCAN+rVV10's mean errors, with their shares of the enthalpies' mean size, were 0.17 eV (5%) for 19 sublimations of halides, 0.10 eV (9%) for 13 gaseous dimers and adducts, 0.31 eV (33%) for 9 gas reactions that each exchange two to four F for Cl (half of it from InF₃ alone) and 0.33 eV (35%) for 4 reactions that form gaseous acetylacetonates. In the first two groups its values mostly lie above the enthalpies. On r²SCAN+rVV10's structures the four shares were 4, 8, 50 and 52% in HSE06-D3(BJ); 11, 10, 39 and 46% in rev-vdW-DF2; 43, 42, 41 and 53% in RPBE; 4, 5, 35 and 24% in ωB97M-V.", "Energies are electronic ones, extrapolated to no smearing, with no zero-point, thermal or entropy terms and no spin–orbit coupling. They hold for this slab and coverage, and the slab's size wasn't varied for this case.", "These are differences between minima. No barrier was calculated, nor any decomposition of the ligands, and each gas is the one written molecule, though some would condense or form larger ones."], "doubts": ["Binding on this face changes with the number of layers. On the bare slab, split water is bound about 0.1 eV (6%) more weakly than with five or six."], "values": [{"quantity": "energy for the atom to leave as its plain halide", "definition": "[the starting surface] → [the surface without its Sn atom and 4 F] + SnF₄", "eV": {"r²SCAN+rVV10": 5.96, "HSE06-D3(BJ)": 5.73, "rev-vdW-DF2": 4.69, "RPBE": 2.67, "ωB97M-V": 5.98}, "agreement": "The 4 methods with dispersion agree on the sign, and span 1.29 eV, or 22% of r²SCAN+rVV10's value. RPBE, without dispersion, has the same sign as r²SCAN+rVV10."}, {"quantity": "energy of the whole removal from this site", "definition": "[the starting surface] + 2 THF → [the surface without its Sn atom and 4 F] + SnF₄(THF)₂", "eV": {"r²SCAN+rVV10": 3.69, "HSE06-D3(BJ)": 3.88, "rev-vdW-DF2": 2.85, "RPBE": 1.9, "ωB97M-V": 3.84}, "agreement": "The 4 methods with dispersion agree on the sign, and span 1.03 eV, or 28% of r²SCAN+rVV10's value. RPBE, without dispersion, has the same sign as r²SCAN+rVV10."}], "notes": ["In 144 relaxations, from the site as it was prepared, the potential found no minimum for the Sn atom with 2 THF on it, or for a state on the way to it. Most often a ligand was no longer bonded to the reacting atom. So the values that need it aren't given.", "In the search for the surface with 1 THF on its Sn atom, the learned potential met a form 0.84 eV below the given one, in which a ligand was no longer bonded to the reacting atom, and which DFT didn't calculate. That form was passed over, so the state may be metastable.", "With 1 THF, 1 of the surface's own F has gone to a new site, and that state's energy includes this, on which the methods can differ much."], "states": {"about": "All of these are r²SCAN+rVV10's, unless a key names another method. An atom's number is its place in the cell, and a bonded neighbour is any atom within about 1.3 times the sum of the covalent radii. A slab's gap and edges are those of the whole thin slab at its k-points, surface states and underside included, so they aren't the material's own. Where a molecule has no bound empty level, its LUMO is a state of its box. The dipole is the whole cell's, and is positive where its positive end is on top. Numbers differ from state to state. Positions are those of the reacting atom, its ligands and their bonded neighbours, or of the atoms around a vacancy, with the vacuum along +z.", "each": [{"state": "the starting surface", "formula": "Sn₄₈O₈₄F₂₄", "bonded_neighbours_Å": {"Sn139": "F151 1.90, O109 2.09, O123 2.09, O131 2.09, O127 2.09, O121 2.09"}, "bonds_that_tie_it_to_the_surface_Å": {"Sn139": [2.09, 2.09, 2.09, 2.09, 2.09]}, "bader_charges_e": {"Sn139": 2.65}, "gap_eV": {"r²SCAN+rVV10": 2.17, "HSE06-D3(BJ)": 3.29}, "band_edges_from_the_vacuum_eV": {"r²SCAN+rVV10": {"highest_filled": -9.93, "lowest_empty": -7.76}, "HSE06-D3(BJ)": {"highest_filled": -10.93, "lowest_empty": -7.64}}, "dipole_e_Å": -0.01, "positions_Å": "O109 7.16 0.92 16.07; O121 9.24 0.74 18.04; O123 6.62 -1.09 18.04; O127 5.08 1.10 18.04; O131 7.70 2.94 18.04; Sn139 7.16 0.92 18.15; F151 7.16 0.92 20.05"}, {"state": "the surface with 1 THF on its Sn atom", "formula": "Sn₄₈C₄H₈O₈₅F₂₄", "other_starts_relaxed_by_dft_lie_higher_by_eV": [1.12, 1.14, 1.14, 1.15], "bonded_neighbours_Å": {"Sn139": "O131 2.03, O123 2.06, O127 2.07, O109 2.07, O121 2.08, O157 2.13"}, "bonds_that_tie_it_to_the_surface_Å": {"Sn139": [2.03, 2.06, 2.07, 2.07, 2.08]}, "ligands'_bonds_to_metal_atoms_Å": ["THF: O157–Sn139 2.13"], "rise_from_its_starting_place_Å": -0.03, "bader_charges_e": {"Sn139": 2.62, "O157": -1.11, "sum over the ligands": 0.16}, "gap_eV": {"r²SCAN+rVV10": 1.72, "HSE06-D3(BJ)": 2.75}, "dipole_e_Å": 0.94}, {"state": "THF", "formula": "C₄H₈O", "bader_charges_e": {"O1": -1.09}}, {"state": "the surface without its Sn atom and 4 F", "formula": "Sn₄₇O₈₄F₂₀", "other_starts_relaxed_by_dft_lie_higher_by_eV": [0.21, 0.46], "bonded_neighbours_Å": {"O109": "Sn85 1.97, Sn90 1.98", "O121": "Sn135 1.94, Sn143 1.95", "O131": "Sn136 1.94, Sn143 1.95", "O123": "Sn139 1.95, Sn133 1.95", "O127": "Sn139 1.95, Sn134 1.95", "Sn139": "O123 1.95, O127 1.95, O110 2.01, O126 2.16, O129 2.16", "Sn143": "O131 1.95, O121 1.95, O111 2.01, O122 2.11, O132 2.11", "Sn133": "O123 1.95, O128 2.04, O117 2.05, O115 2.06, F144 2.09, F149 2.15"}, "gap_eV": {"r²SCAN+rVV10": 1.68, "HSE06-D3(BJ)": 2.74}, "dipole_e_Å": 1.01, "positions_Å": "O109 7.17 0.92 16.01; O121 9.44 0.78 18.42; O123 6.51 -1.29 18.44; O127 4.86 1.07 18.44; O131 7.81 3.11 18.42; Sn133 7.75 -2.73 18.02; Sn139 4.66 -0.83 18.03; Sn143 9.67 2.67 18.02"}, {"state": "SnF₄(THF)₂", "formula": "SnC₈H₁₆O₂F₄", "other_starts_relaxed_by_dft_lie_higher_by_eV": [0.07], "bonded_neighbours_Å": {"Sn1": "F4 1.92, F5 1.92, F3 1.93, F2 1.93, O19 2.22, O6 2.22"}, "bader_charges_e": {"Sn1": 2.76, "F2": -0.74, "F3": -0.74, "F4": -0.74, "F5": -0.74, "O6": -1.1, "O19": -1.1}, "homo_lumo_gap_eV": {"r²SCAN+rVV10": 6.1, "HSE06-D3(BJ)": 7.27}, "positions_Å": "Sn1 10.77 8.09 9.18; F2 12.04 9.54 9.07; F3 9.28 6.98 9.72; F4 10.35 8.06 7.31; F5 12.10 6.70 9.38; O6 10.89 8.38 11.39; C7 11.85 9.33 11.94; C8 13.12 8.52 12.07; C9 12.62 7.11 12.45; C10 11.11 7.15 12.15; H11 11.90 10.17 11.25; H12 11.45 9.65 12.91; H13 13.63 8.50 11.11; H14 13.80 8.94 12.82; H15 12.79 6.88 13.50; H16 13.11 6.35 11.84; H17 10.51 7.24 13.05; H18 10.75 6.33 11.54; O19 9.36 9.80 9.38; C20 9.35 10.70 8.23; C21 8.15 10.29 7.38; C22 7.35 9.32 8.29; C23 7.96 9.54 9.66; H24 10.32 10.61 7.74; H25 9.25 11.71 8.64; H26 7.56 11.16 7.11; H27 8.47 9.78 6.48; H28 6.28 9.52 8.28; H29 7.52 8.29 7.99; H30 7.57 10.44 10.15; H31 7.91 8.69 10.33"}, {"state": "SnF₄", "formula": "SnF₄", "bonded_neighbours_Å": {"Sn1": "F5 1.88, F4 1.88, F2 1.88, F3 1.88"}, "bader_charges_e": {"Sn1": 2.72, "F5": -0.68}}]}, "run_times": ["r²SCAN+rVV10 relaxation in our DFT code, with the learned potential PET-MAD choosing the steps, 11 runs (151 to 169 atoms): 72 to 251 s each on 16 vCPUs (AMD EPYC, AMD EPYC 9755, Intel Xeon, Intel Xeon 6975P-C).", "r²SCAN+rVV10 single point in our DFT code, with a search for lower electronic states, 11 runs (151 to 169 atoms): 98 to 308 s each on 16 vCPUs (AMD EPYC, AMD EPYC 9755, Intel Xeon, Intel Xeon 6975P-C).", "search for low forms with the learned potential PET-MAD and D3(BJ), 6 runs (151 to 169 atoms): 1,367 to 5,797 s each on 16 vCPUs (AMD EPYC, Intel Xeon).", "search for low forms with the learned potential PET-MAD and D3(BJ) (156 atoms): 2,001 s on 32 vCPUs (Intel Xeon).", "rev-vdW-DF2 single point in our DFT code, with a search for lower electronic states, 4 runs (151 to 169 atoms): 67 to 197 s each on 16 vCPUs (AMD EPYC, AMD EPYC 9755, Intel Xeon).", "RPBE single point in our DFT code, with a search for lower electronic states, 4 runs (151 to 169 atoms): 55 to 153 s each on 16 vCPUs (AMD EPYC, AMD EPYC 9755, Intel Xeon).", "HSE06-D3(BJ) single point in our DFT code, with a search for lower electronic states (156 atoms): 15 s on one H200.", "ωB97M-V single point in our DFT code, with a search for lower electronic states (156 atoms): 35 s on one H200.", "HSE06-D3(BJ) single point in our DFT code, with a search for lower electronic states (169 atoms): 22 s on one H100.", "ωB97M-V single point in our DFT code, with a search for lower electronic states (169 atoms): 52 s on one H100.", "search for a molecule's low forms with the learned potential OrbMol-v2, 3 runs (5 to 31 atoms): 13 to 180 s each on 8 vCPUs (AMD EPYC).", "r²SCAN+rVV10 relaxation of a molecule in our DFT code, with the learned potential OrbMol-v2 choosing the steps, 4 runs (5 to 31 atoms): 15 to 78 s each on 16 vCPUs (AMD EPYC, Intel Xeon).", "r²SCAN+rVV10 single point of a molecule in our DFT code, with a search for lower electronic states, 2 runs (5 to 13 atoms): 35 to 41 s each on 8 vCPUs (AMD EPYC).", "rev-vdW-DF2 single point of a molecule in our DFT code, with a search for lower electronic states, 2 runs (5 to 13 atoms): 20 to 26 s each on 8 vCPUs (AMD EPYC).", "RPBE single point of a molecule in our DFT code, with a search for lower electronic states, 2 runs (5 to 13 atoms): 10 to 13 s each on 8 vCPUs (AMD EPYC).", "HSE06-D3(BJ) single point of a molecule in our DFT code, with a search for lower electronic states (13 atoms): 38 s on 8 vCPUs (AMD EPYC).", "a run of our DFT code that needed more memory (13 atoms): 41 s on 8 vCPUs (AMD EPYC).", "ωB97M-V single point of a molecule in our DFT code, with a search for lower electronic states, 2 runs (5 to 13 atoms): 13 to 18 s each on one H200.", "HSE06-D3(BJ) single point in our DFT code, with a search for lower electronic states, 2 runs (151 atoms): 732 to 964 s each on 16 vCPUs (AMD EPYC, Intel Xeon).", "ωB97M-V single point in our DFT code, with a search for lower electronic states, 2 runs (151 atoms): 1,204 to 1,850 s each on 16 vCPUs (AMD EPYC, Intel Xeon).", "r²SCAN+rVV10 single point of a molecule in our DFT code, with a search for lower electronic states, 2 runs (31 atoms): 77 to 86 s each on 16 vCPUs (Intel Xeon).", "rev-vdW-DF2 single point of a molecule in our DFT code, with a search for lower electronic states (31 atoms): 89 s on 16 vCPUs (Intel Xeon).", "RPBE single point of a molecule in our DFT code, with a search for lower electronic states (31 atoms): 41 s on 16 vCPUs (Intel Xeon Platinum 8488C).", "HSE06-D3(BJ) single point of a molecule in our DFT code, with a search for lower electronic states (31 atoms): 18 s on one H100.", "ωB97M-V single point of a molecule in our DFT code, with a search for lower electronic states (31 atoms): 43 s on one H100.", "HSE06-D3(BJ) single point of a molecule in our DFT code, with a search for lower electronic states (5 atoms): 10 s on one H200."]}